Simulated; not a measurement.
{"capacitor": "A film of polar (Pca2₁) Hf₀.₅Zr₀.₅O₂ (111), 10 cation planes thick, at the polar bulk's lattice, between Rh(111) electrodes", "model": "It's a periodic stack at 0 K, which starts as one domain with abrupt, coherent interfaces, though the search may move their outermost anions. One slab of the electrode joins the film's top to the next image's bottom, which shorts the capacitor. The cell's area is 45.3 Å², each plane has 4 of the film's cations, and the electrodes are strained onto it. The alloy is one ordered arrangement, with the same composition in every layer, so its gap can differ from a random alloy's. Unless a change is named, the film starts stoichiometric, with each face ending in a whole plane of O, one for each outermost cation. Its polar axis is at about 55° to its normal. Polarisation is counted from the cubic fluorite's, with every O kept between its two planes of cations.", "method": "Plane-wave PAW DFT in VASP 6.6.1 at 520 eV, with 4 irreducible k-points, Gaussian smearing of 0.15 eV and no spin. For each face the learned potential PET-MAD proposed structures, from a basin-hopping search of the registry and the outermost atoms' places, at one orientation of the electrode. Where it found several low ones, they were ranked by three DFT steps each, in a film of 4 cation planes whose middle was held as in the bulk. The whole stack's atoms and its third cell vector were then relaxed in r²SCAN+rVV10, with PET-MAD proposing the steps. Every other method is a single point on that structure. A barrier is the distance from the Fermi level to the film's band edge, extrapolated to its outermost cations along the straight line of the electrostatic potential at its middle's atoms, whose slope is the field. In a polar (001) fluorite that line is fitted with a tail from each face, which falls to 31% a plane, so its field is the one that the middle would have without the faces' distortions. r²SCAN+rVV10's edges are those of a crystal that repeats the film's middle, on a Γ-centred mesh and without spin–orbit coupling. Each other method's edges are those, moved by its difference from r²SCAN+rVV10 in the bulk. r²SCAN+rVV10, PBEsol, LDA and RPBE, whose gaps are too small, are each self-consistent in the whole stack, as is TASK, whose gap is wider. The values with HSE06's edges keep r²SCAN+rVV10's potential and Fermi level in the stack. The polarisation is the Berry phase of the crystal that repeats the middle, and the displacement field adds the electrons' response to the film's field, by PBEsol's optical permittivity. A layer's offset is null where it lacks a fifth or more of the bulk's anions. A contact is a pair within 1.2 times the sum of its covalent radii, and isn't a bond where anions lie between two metals.", "known_errors": "These ideal interfaces miss our marks against measured ones, which are rough, oxidised and full of defects. Our 52 barriers with HSE06's edges are a mean of 0.6 eV (28%) off, counting three that we couldn't calculate as wholly wrong, and their changes between electrodes 0.47 eV (94%), with 71% of signs right. In GaN the Fermi level always came out too near the valence band, by up to 1.2 eV. In our own tests, HSE06 in the whole stack differed from its edges alone by a mean of 0.15 eV, and by up to 0.7 (25%). An electrode twice as thick moved two stacks' barriers by up to 0.07 eV (3%), and Quantum ESPRESSO matched VASP's PBEsol barriers to a mean of 0.01 eV (under 1%). The barriers' changes on switching also miss our mark. Eight are a mean of 0.7 eV (130%) from measured ones, which is worse than guessing no change. SrRuO₃'s screening length on BaTiO₃ is 2.1 and 3.4 times two measured ones. An electrode twice as thick moved two stacks' changes by 0.05 eV (14 and 10%). Faces of nearly the same energy can have very different barriers, and the search can miss a lower one. Between HfO₂, Hf₀.₅Zr₀.₅O₂ and ZrO₂ on one electrode, beyond the usual shift between those films, 30% of the barriers differed by over 0.25 eV (14% of their mean), and the worst by 2.5 eV, which can reverse the change on switching. So such a difference may come from the face that was found, and not from the film or electrode.", "numerical_checks": "The relaxation took 5 DFT points, and left a largest force of 0.024 eV/Å. A single point with spin ended with no moment over 0.05 µB. A finer k-mesh moves PBEsol's barriers by up to 0.008 eV (0.2% of its gap), and the voltage across the film from 0.091 to 0.088 V (by 3%).", "the_film's_bulk": {"lattice": "stress-free", "atoms_in_its_cell": 12, "that_cell's_r²SCAN+rVV10_edges_A": [5.245, 5.035, 5.057], "angles_deg": [90.0, 90.0, 90.0], "gaps_eV": {"r²SCAN+rVV10": 4.59, "PBEsol": 4.03, "LDA": 3.97, "RPBE": 4.14, "TASK": 5.33, "HSE06": 5.75}, "the_polar_phase's_r²SCAN+rVV10_polarisation_across_the_film_uC_per_cm2": 31.9, "its_PBEsol_optical_permittivity": 5.31}, "the_electrodes": {"crystal": "fcc Rh", "face": "Rh(111)", "r²SCAN+rVV10_bulk_a_b_c_A": [3.795, 3.795, 3.795], "principal_strains_to_fit_the_film_percent": [3.2, 0.5], "atomic_planes": 5, "atoms_in_its_first_plane": {"Rh": 7}}, "on_switching": {"about": "The downward state is the upward one inverted. Each polarity has its own lowest interfaces, so these include any change in their bonding or registry, which a real electrode may not follow. The effective screening length is ε₀ times the barrier's change over the displacement field's, and is negative where that bonding outweighs the imperfect screening.", "either_electrode": {"electron_barrier_with_the_polarisation_pointing_away_less_towards_it_eV": {"r²SCAN+rVV10": -0.11, "PBEsol": -0.09, "LDA": -0.09, "RPBE": -0.09, "TASK": -0.11, "the_methods_agree_in_sign": "yes", "PBEsol_on_a_finer_k-mesh": -0.09}, "r²SCAN+rVV10_effective_screening_length_A": -0.014}}, "polarised_upwards": {"outcome": "It stays polar, with 103% of the bulk's polarisation across its middle.", "between_the_outermost_cation_planes_A": 26.54, "barriers_at_the_bottom_and_top_eV": {"HSE06's edges on r²SCAN+rVV10's line-up": {"for_electrons": [2.5, 2.6], "for_holes": [3.25, 3.15]}, "r²SCAN+rVV10": {"for_electrons": [2.07, 2.18], "for_holes": [2.52, 2.41]}, "PBEsol": {"for_electrons": [1.8, 1.89], "for_holes": [2.22, 2.13]}, "LDA": {"for_electrons": [1.76, 1.84], "for_holes": [2.22, 2.13]}, "RPBE": {"for_electrons": [1.87, 1.96], "for_holes": [2.27, 2.18]}, "TASK": {"for_electrons": [2.47, 2.58], "for_holes": [2.86, 2.75]}, "PBEsol_on_a_finer_k-mesh": {"for_electrons": [1.81, 1.9], "for_holes": [2.21, 2.13]}}, "upward_field_in_the_film_MV_per_cm": {"r²SCAN+rVV10": 0.4, "PBEsol": 0.3, "LDA": 0.3, "RPBE": 0.3, "TASK": 0.4}, "r²SCAN+rVV10_in_the_middle": {"upward_polarisation_of_its_structure_at_no_field_uC_per_cm2": 32.9, "upward_displacement_field_uC_per_cm2": 33.1, "strain_across_the_film_percent": 0.0}, "r²SCAN+rVV10_cation_planes_from_the_bottom": {"height_A": [0.0, 2.96, 5.91, 8.86, 11.82, 14.77, 17.72, 20.66, 23.61, 26.54], "cations'_offset_above_their_layer's_anions_A": [0.14, 0.18, 0.17, 0.17, 0.17, 0.17, 0.17, 0.17, 0.17, 0.23], "that_offset_in_the_bulk_A": [0.17, 0.17, 0.17, 0.17, 0.17, 0.17, 0.17, 0.17, 0.17, 0.17], "states_at_the_Fermi_level_per_eV_and_cation": [0.05, 0.0029, 0.00013, 8e-06, 4.7e-07, 5.3e-07, 9.5e-06, 0.0002, 0.0043, 0.078], "nearest_phase_of_each_layer": ["polar upwards", "polar upwards", "polar upwards", "polar upwards", "polar upwards", "polar upwards", "polar upwards", "polar upwards", "polar upwards", "polar upwards, but distorted"], "cations'_mean_Bader_charge_e": [2.59, 2.67, 2.67, 2.67, 2.67, 2.67, 2.67, 2.67, 2.67, 2.54]}, "r²SCAN+rVV10_interfaces": {"bottom": {"outermost_cations_to_the_electrode's_first_plane_A": 2.88, "that_plane's_buckling_A": 0.12, "outermost_non-metals'_heights_beyond_those_cations_A": {"O": [0.73, 0.74, 0.83, 0.99]}, "contacts_from_the_film_to_the_electrode": [{"pair": "O–Rh", "per_nm2": 8.8, "shortest_and_mean_A": [1.98, 2.12]}, {"pair": "Zr–Rh", "per_nm2": 17.7, "shortest_and_mean_A": [2.93, 3.46]}, {"pair": "Hf–Rh", "per_nm2": 15.5, "shortest_and_mean_A": [2.95, 3.39]}], "Bader_charge_of_the_electrode's_nearer_half_e_per_nm2": 0.92, "outermost_non-metals'_mean_Bader_charges_e": {"O": -1.23}, "search": "PET-MAD relaxed 192 structures, and DFT tried 3. In J/m² over the chosen one they had 0.00, 0.00, 0.14 in r²SCAN+rVV10, roughly, and 0.00, 0.00, 0.11 on PET-MAD."}, "top": {"outermost_cations_to_the_electrode's_first_plane_A": 2.74, "that_plane's_buckling_A": 0.19, "outermost_non-metals'_heights_beyond_those_cations_A": {"O": [-0.24, 0.62, 0.73, 0.78]}, "contacts_from_the_film_to_the_electrode": [{"pair": "O–Rh", "per_nm2": 6.6, "shortest_and_mean_A": [2.02, 2.06]}, {"pair": "Zr–Rh", "per_nm2": 17.7, "shortest_and_mean_A": [2.87, 3.36]}, {"pair": "Hf–Rh", "per_nm2": 13.3, "shortest_and_mean_A": [2.91, 3.24]}], "Bader_charge_of_the_electrode's_nearer_half_e_per_nm2": -1.13, "outermost_non-metals'_mean_Bader_charges_e": {"O": -1.25}, "search": "PET-MAD relaxed 192 structures, and DFT tried 4. In J/m² over the chosen one they had 0.00, 0.06, 0.10, 0.11 in r²SCAN+rVV10, roughly, and 0.00, 0.01, 0.12, 0.16 on PET-MAD."}}, "r²SCAN+rVV10_structure": {"formula": "O80Hf20Zr20Rh35", "cell_A": [[-3.486, 6.227, 0.0], [-7.27, 0.0, 0.0], [-1.768, -0.457, 40.809]], "only_these_atoms_are_printed": "those from 0.7 Å inside the outermost cations' planes to 3.7 Å outside", "atoms_x_y_z_A": "Rh -7.73 4.75 -2.94; Rh -5.66 3.00 -2.94; Rh -3.66 1.22 -2.93; Rh -8.32 2.05 -2.86; Rh -6.21 0.39 -2.83; Rh -3.11 3.89 -2.82; Rh -5.15 5.63 -2.82; O -7.76 4.46 -0.99; O -1.05 1.61 -0.83; O -5.59 1.08 -0.74; O -3.25 4.19 -0.73; O -5.43 5.33 -0.36; Hf -3.50 6.19 -0.11; Zr -5.16 3.18 -0.07; Zr -7.30 6.21 -0.01; Hf -8.90 3.23 0.19; O -3.47 2.01 0.53; O -4.68 1.53 25.97; O -4.49 5.79 26.30; Hf -6.38 0.31 26.39; Zr -2.89 0.31 26.56; Zr -4.21 3.55 26.61; Hf -8.03 3.64 26.61; O -2.40 2.38 27.16; O -6.11 3.96 27.28; O -8.20 5.65 27.32; Rh -1.79 2.73 29.18; Rh -7.00 0.98 29.24; Rh -6.36 3.66 29.28; Rh -3.78 4.58 29.29; Rh -8.45 5.47 29.31; Rh -4.37 1.89 29.33; Rh -2.31 0.12 29.36"}}, "run_times": ["r²SCAN+rVV10 relaxation of the film's bulk crystal in VASP (12 atoms): 830 s on 32 vCPUs (AMD EPYC).", "r²SCAN+rVV10, PBEsol, LDA, RPBE, TASK band edges of the film's bulk crystal in VASP (12 atoms): 117 s on 32 vCPUs (AMD EPYC).", "HSE06 band edges of the film's bulk crystal in VASP (12 atoms): 3,415 s on 32 vCPUs (AMD EPYC).", "r²SCAN+rVV10 Berry phases and PBEsol optical permittivity of the film's bulk crystal in VASP (12 atoms): 938 s on 32 vCPUs (AMD EPYC).", "r²SCAN+rVV10 relaxation of an electrode's bulk crystal in VASP (4 atoms): 387 s on 16 vCPUs (AMD EPYC).", "search for an interface's structure with the learned potential PET-MAD, 2 runs (71 atoms): 302 to 363 s each on 32 vCPUs (AMD EPYC).", "first relaxation of a capacitor with the learned potential PET-MAD, 7 runs (83 to 155 atoms): 12 to 28 s each on 8 vCPUs (AMD EPYC, Intel Xeon).", "r²SCAN+rVV10 relaxation of a capacitor in VASP, with steps from PET-MAD, 7 runs (83 to 155 atoms): 942 to 5,827 s each on 32 vCPUs (AMD EPYC, Intel Xeon).", "r²SCAN+rVV10 single point of a capacitor in VASP, with Bader charges by critic2 (155 atoms): 2,280 s on 32 vCPUs (AMD EPYC).", "PBEsol, LDA, RPBE single points of a capacitor in VASP (155 atoms): 2,152 s on 32 vCPUs (AMD EPYC).", "PBEsol single point of a capacitor in VASP (155 atoms): 2,328 s on 32 vCPUs (AMD EPYC).", "r²SCAN+rVV10 single point of a capacitor with spin in VASP (155 atoms): 7,327 s on 32 vCPUs (AMD EPYC).", "TASK single point of a capacitor in VASP (155 atoms): 2,127 s on 32 vCPUs (Intel Xeon).", "r²SCAN+rVV10 band edges and Berry phase of a crystal that repeats the film's middle in VASP (12 atoms): 74 s on 32 vCPUs (AMD EPYC)."]}